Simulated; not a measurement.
{"formula": "BaHoCuTe3", "space_group": "Cmcm", "property": "orbital make-up of the electronic states", "method": {"name": "r²SCAN+rVV10, with Löwdin's projections of the states", "program": "our DFT code", "known_error": "In our tests on 61 crystals, our DFT code and VASP agreed within 0.05 eV on a centre and 1 point on a share nine times in ten, but another choice of orbitals often changes a share by 10 to 60% of itself, and typically moves a centre by 0.1 eV, or by 0.3 for an early metal's d and 0.7 for a metal's p."}, "notes": ["Our DFT code projects the states on free atoms' orbitals, made orthogonal by Löwdin's method, and our own script averages over energy, so counts and shares are approximate.", "A shell's centre is the mean energy of the middle 80% of its filled states, over all its element's atoms, and its marks are the means around their 10% and 90% points. Its count includes its share of the bonds, so a formally empty shell has one too.", "Energies are from the valence-band top, and states are counted down to −12 eV, or −17 for Ba 5p, Ho 5d, Te 5s and Te 5p. A shell may have gaps between its marks, so its centre is a mean and needn't be a level. Weight in a distant band can pull a mark far out, and the centre too.", "The shares of the highest filled and the lowest empty state are means over any states that are degenerate with them. Those within 0.3 eV can differ, since a flatter band nearby can outweigh that state.", "The rest of the states lies in shells that aren't named, such as most elements' outer s, or in no orbital, as between the atoms. Most metals' empty p shells aren't projected on, so their neighbours' counts and shares take in part of that weight.", "The empty d shell of Ba is projected on for the shares, and not for the counts.", "The d shells of Ba and Ho are wide enough to take in part of the neighbours' states, so their weight in the filled states can be too high.", "These states are calculated without spin–orbit coupling, which would split Ba 5p and Te 5p.", "The remaining notes are on the crystal's structure and ground state.", "Ho is calculated as trivalent, with its 4f electrons held in the core, so their moment and levels are left out. Its PAW file is pslibrary's, regenerated with an added f projector that was set by agreement with VASP.", "r²SCAN+rVV10 puts Cu's and Ag's filled d levels too high, so such a compound's gap is typically 0.6 to 1.1 eV too narrow, and can close.", "With spin–orbit coupling a gap in r²SCAN+rVV10 is usually too narrow, so it needn't be nearer the real one than the gap without.", "The ground state's values with spin–orbit coupling are our DFT code's without it, plus the changes that VASP finds in r²SCAN, since our DFT code can't add it with our PAW files that hold 4f electrons in the core."], "caution": "The crystal's structure or ground state is in some doubt; see the notes after the results.", "values": {"filled_shells": {"Ba 5p": {"electrons_per_atom": 6.0, "centre_eV": -13.73, "lower_mark_eV": -13.9, "upper_mark_eV": -13.1}, "Ho 5d": {"electrons_per_atom": 2.0, "centre_eV": null, "lower_mark_eV": null, "upper_mark_eV": -1.2}, "Cu 3d": {"electrons_per_atom": 9.8, "centre_eV": -2.22, "lower_mark_eV": -3.2, "upper_mark_eV": -1.1}, "Te 5s": {"electrons_per_atom": 1.8, "centre_eV": -11.03, "lower_mark_eV": -11.7, "upper_mark_eV": -9.6}, "Te 5p": {"electrons_per_atom": 4.9, "centre_eV": -2.65, "lower_mark_eV": -4.3, "upper_mark_eV": -0.9}}, "shares_within_0.3_eV_of_the_valence_band_top_percent": {"Te 5p": 71, "Cu 3d": 22, "Ho 5d": 3, "Ba 5d": 2, "the rest": 2}, "shares_within_0.3_eV_of_the_conduction_band_bottom_percent": {"Ho 5d": 49, "Ba 5d": 34, "Te 5p": 6, "Cu 3d": 3, "the rest": 7}, "shares_of_the_highest_filled_state_percent": {"Te 5p": 77, "Cu 3d": 21, "the rest": 1}, "shares_of_the_lowest_empty_state_percent": {"Ho 5d": 49, "Ba 5d": 34, "Cu 3d": 5, "Te 5p": 4, "the rest": 7}}, "structure": {"cell": {"a": 4.394, "b": 14.782, "c": 11.293}, "sites": [["Ba", "4c", 0, 0.2505, 0.25], ["Ho", "4a", 0, 0, 0], ["Cu", "4c", 0, 0.5332, 0.25], ["Te", "4c", 0, 0.9307, 0.25], ["Te", "8f", 0, 0.3633, 0.56]], "relaxed_in": "r²SCAN+rVV10", "starting_structure": "a calculated one from the Alexandria database"}, "ground_state": {"method": "r²SCAN+rVV10", "program": "our DFT code", "energy_above_hull_meV_per_atom": 0, "magnetic_order_without_4f_moments": "none"}, "notes_on_the_results": {"notes": ["Part of Ho 5d lies far down, among the s bands, which pull its lower mark down to −9.8 eV, and can pull its centre too, which comes out at −3.30 eV, so neither is given as a value.", "The highest energy at which Ba 5p holds most of the states is −13.51 eV, and the next band begins 1.45 eV above that.", "The remaining notes are on the crystal's structure and ground state.", "The ground state's band edges weren't searched for again with spin–orbit coupling, so its gap with that may be too wide."]}, "run_times": {"this_property": ["Our DFT code, r²SCAN+rVV10 single point with density of states, 2 runs (12 atoms, 147 k-points, 845-point k-mesh for the density of states): 48 to 77 s each on 16 vCPUs (Intel Xeon).", "Of these, the runs added for the analysis of the shells (methods run: r²SCAN+rVV10) used 13 vCPU-minutes.", "Of these, the runs added for the analysis of the band edges (methods run: r²SCAN+rVV10) used 21 vCPU-minutes.", "A calculation may also rest on runs that weren't added for it."]}}